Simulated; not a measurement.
{"material": "PtO₂ on WSi₂N₄", "family": "stacked monolayers of unlike semiconductors", "design": {"first": "WSi2N4", "second": "PtO2"}, "what": "The band offsets of one monolayer on another. The barrier for an electron is the second sheet's conduction edge less the first's, and for a hole the first's valence edge less the second's. Where a sheet's two faces are of different elements, the one named last faces the other sheet. A polar sheet's free structure may be given either way up. No sheet's stability was tested. Structures are Cartesian, in Å.", "method": "Each free sheet is relaxed in r²SCAN+rVV10 within its structure type, after a rough relaxation in PBEsol. Its band edges against the vacuum are HSE06's, with r²SCAN's shift by spin–orbit coupling. A slightly strained common cell, relaxed in r²SCAN+rVV10, adds the dipole that joining makes. It stands for a twisted or incommensurate stack, on which the spacing and binding depend. The sheets' mixing of states and screening of each other are left out, as are excitons, and an alloy is one ordered cell. All is in VASP, without spin polarisation.", "check_against_measurements": {"summary": "No barrier for electrons was scored against a measurement in this family. Five between dichalcogenides of Mo, W or Pt were missed by 0.07 eV on average (Baranowski 2017, Li 2021, Catanzaro 2023, Zhao 2024, Zhang 2025). The one that was found for another sheet, from MoS₂ into BN, is converted from two measurements for holes that disagree (Xing 2020, Huberich 2026), and the calculation is 1.3 eV under their mean. The barrier for holes failed its check, mostly through doubtful measurements that it missed by up to 2.8 eV, as from WSe₂ into SnS₂ (Zribi 2019). It was 0.4 to 0.5 eV too small into BN from three dichalcogenides (Ulstrup 2019, Sushko 2020, Magorrian 2022), and 0.4 too large from MoSe₂ into PbI₂ (Xiao 2020). From WS₂ into GaS it is 0.97 eV, against 0.58 for stoichiometric GaS and 0.92 for a sulphur-poor film (Lu 2021). The least change below is a guess from those misses. No binding energy was checked.", "properties": {"barrier for electrons": {"bar": "unchecked", "least_change_taken_as_resolved": "0.6 eV"}}, "failed": {"barrier for holes": "an error in a change of 1.12 eV, against a bar of 0.35 and 1.07 for predicting no change, mostly through three doubtful measurements among nine"}}, "first": {"name": "WSi2N4", "formula": "WSi2N4", "structure_type": "seven planes, like MoSi₂N₄", "edges_against_the_facing_vacuum_eV": {"r2SCAN": {"valence": -5.199, "conduction": -2.913}, "HSE06": {"valence": -5.583, "conduction": -2.824}, "HSE06_with_spin_orbit_shift": {"valence": -5.598, "conduction": -2.868}}, "edges_in_this_cell's_zone": ["Γ", "K"], "gap_eV": 2.73, "least_direct_gap_eV": 2.76, "vacuum_rise_from_far_to_facing_side_eV": 0.0, "before_relaxing": {"symbols": ["N", "Si", "N", "W", "N", "Si", "N"], "cell": [[2.9484, 0.0, 0.0], [-1.4742, 2.553389, 0.0], [0.0, 0.0, 21.318539]], "positions": [[1.4742, 0.85113, 7.0], [0.0, 1.70226, 7.643982], [0.0, 1.70226, 9.463982], [0.0, 0.0, 10.659269], [0.0, 1.70226, 11.854557], [0.0, 1.70226, 13.674557], [1.4742, 0.85113, 14.318539]]}, "relaxed": {"symbols": ["N", "Si", "N", "W", "N", "Si", "N"], "cell": [[2.895136, 0.0, 0.0], [-1.447568, 2.507261, 0.0], [0.0, 0.0, 20.969224]], "positions": [[1.447568, 0.835754, 7.0], [0.0, 1.671507, 7.492922], [0.0, 1.671507, 9.227917], [0.0, -0.0, 10.484612], [0.0, 1.671507, 11.741307], [0.0, 1.671507, 13.476302], [1.447568, 0.835754, 13.969224]]}}, "second": {"name": "PtO2", "formula": "PtO2", "structure_type": "octahedra, like CdI₂", "edges_against_the_facing_vacuum_eV": {"r2SCAN": {"valence": -7.327, "conduction": -5.218}, "HSE06": {"valence": -8.311, "conduction": -4.88}, "HSE06_with_spin_orbit_shift": {"valence": -8.285, "conduction": -4.856}}, "edges_in_this_cell's_zone": ["0.32 Å⁻¹ from Γ", "0.78 Å⁻¹ from Γ"], "gap_eV": 3.429, "least_direct_gap_eV": 3.854, "vacuum_rise_from_far_to_facing_side_eV": -0.0, "before_relaxing": {"symbols": ["O", "Pt", "O"], "cell": [[2.8886, 0.0, 0.0], [-1.4443, 2.501601, 0.0], [0.0, 0.0, 16.279529]], "positions": [[-0.0, 1.667734, 7.0], [0.0, 0.0, 8.139765], [1.4443, 0.833867, 9.279529]]}, "relaxed": {"symbols": ["O", "Pt", "O"], "cell": [[3.117202, 0.0, 0.0], [-1.558601, 2.699576, 0.0], [0.0, 0.0, 15.896351]], "positions": [[-0.0, 1.799717, 7.0], [-0.0, 0.0, 7.948176], [1.558601, 0.899859, 8.896351]]}}, "alignment": "type II, with electrons in PtO₂ and holes in WSi₂N₄, 0.90 eV apart", "barriers_from_first_into_second_eV": {"electron": -1.828, "hole": 2.527}, "stack": {"principal_strains": [[-0.0249, -0.0249], [0.0269, 0.0269]], "spacing_A": 2.839, "rigid_binding_meV_per_A2": 20.42, "rise_of_second_sheet_by_the_dipole_eV": 0.16, "before_relaxing": {"symbols": ["N", "Si", "N", "W", "N", "Si", "N", "N", "Si", "N", "W", "N", "Si", "N", "N", "Si", "N", "W", "N", "Si", "N", "N", "Si", "N", "W", "N", "Si", "N", "N", "Si", "N", "W", "N", "Si", "N", "N", "Si", "N", "W", "N", "Si", "N", "N", "Si", "N", "W", "N", "Si", "N", "N", "Si", "N", "W", "N", "Si", "N", "N", "Si", "N", "W", "N", "Si", "N", "O", "Pt", "O", "O", "Pt", "O", "O", "Pt", "O", "O", "Pt", "O", "O", "Pt", "O", "O", "Pt", "O", "O", "Pt", "O"], "cell": [[8.469207, 0.0, 0.0], [-4.234604, 7.334548, 0.0], [0.0, 0.0, 25.709575]], "positions": [[1.411535, 0.81495, 7.0], [-0.0, 1.629899, 7.492922], [-0.0, 1.629899, 9.227917], [0.0, 0.0, 10.484612], [-0.0, 1.629899, 11.741307], [-0.0, 1.629899, 13.476302], [1.411535, 0.81495, 13.969224], [-0.0, 3.2598, 7.0], [-1.411535, 4.074749, 7.492922], [-1.411535, 4.074749, 9.227917], [-1.411535, 2.444849, 10.484612], [-1.411535, 4.074749, 11.741307], [-1.411535, 4.074749, 13.476302], [-0.0, 3.2598, 13.969224], [-1.411535, 5.704649, 7.0], [-2.823069, 6.519598, 7.492922], [-2.823069, 6.519598, 9.227917], [-2.823069, 4.889699, 10.484612], [-2.823069, 6.519598, 11.741307], [-2.823069, 6.519598, 13.476302], [-1.411535, 5.704649, 13.969224], [4.234604, 0.81495, 7.0], [2.823069, 1.629899, 7.492922], [2.823069, 1.629899, 9.227917], [2.823069, 0.0, 10.484612], [2.823069, 1.629899, 11.741307], [2.823069, 1.629899, 13.476302], [4.234604, 0.81495, 13.969224], [2.823069, 3.2598, 7.0], [1.411534, 4.074749, 7.492922], [1.411534, 4.074749, 9.227917], [1.411535, 2.444849, 10.484612], [1.411534, 4.074749, 11.741307], [1.411534, 4.074749, 13.476302], [2.823069, 3.2598, 13.969224], [1.411534, 5.704649, 7.0], [-0.0, 6.519598, 7.492922], [-0.0, 6.519598, 9.227917], [-0.0, 4.889699, 10.484612], [-0.0, 6.519598, 11.741307], [-0.0, 6.519598, 13.476302], [1.411534, 5.704649, 13.969224], [7.057673, 0.81495, 7.0], [5.646138, 1.629899, 7.492922], [5.646138, 1.629899, 9.227917], [5.646138, 0.0, 10.484612], [5.646138, 1.629899, 11.741307], [5.646138, 1.629899, 13.476302], [7.057673, 0.81495, 13.969224], [5.646138, 3.2598, 7.0], [4.234604, 4.074749, 7.492922], [4.234604, 4.074749, 9.227917], [4.234604, 2.444849, 10.484612], [4.234604, 4.074749, 11.741307], [4.234604, 4.074749, 13.476302], [5.646138, 3.2598, 13.969224], [4.234604, 5.704649, 7.0], [2.823069, 6.519598, 7.492922], [2.823069, 6.519598, 9.227917], [2.823069, 4.889699, 10.484612], [2.823069, 6.519598, 11.741307], [2.823069, 6.519598, 13.476302], [4.234604, 5.704649, 13.969224], [5.149547, 0.868529, 18.709575], [6.359434, 2.265585, 17.761399], [4.544603, 2.614849, 16.813224], [2.729774, 2.964114, 18.709575], [3.93966, 4.36117, 17.761399], [2.12483, 4.710434, 16.813224], [-2.109773, 7.155284, 18.709575], [3.334717, 1.217793, 17.761399], [1.519887, 1.567057, 16.813224], [0.31, 5.059699, 18.709575], [1.519887, 6.456756, 17.761399], [-0.294944, 6.80602, 16.813224], [-0.294943, 1.916321, 18.709575], [0.914943, 3.313378, 17.761399], [-0.899887, 3.662642, 16.813224], [3.334717, 6.107492, 18.709575], [0.31, 0.17, 17.761399], [6.964377, 0.519264, 16.813224], [5.754491, 4.011906, 18.709575], [-1.50483, 5.408963, 17.761399], [5.149547, 5.758227, 16.813224]]}, "relaxed": {"symbols": ["N", "Si", "N", "W", "N", "Si", "N", "N", "Si", "N", "W", "N", "Si", "N", "N", "Si", "N", "W", "N", "Si", "N", "N", "Si", "N", "W", "N", "Si", "N", "N", "Si", "N", "W", "N", "Si", "N", "N", "Si", "N", "W", "N", "Si", "N", "N", "Si", "N", "W", "N", "Si", "N", "N", "Si", "N", "W", "N", "Si", "N", "N", "Si", "N", "W", "N", "Si", "N", "O", "Pt", "O", "O", "Pt", "O", "O", "Pt", "O", "O", "Pt", "O", "O", "Pt", "O", "O", "Pt", "O", "O", "Pt", "O"], "cell": [[8.469207, 0.0, 0.0], [-4.234604, 7.334548, 0.0], [0.0, 0.0, 25.678771]], "positions": [[1.411529, 0.814838, 7.000176], [4e-06, 1.629904, 7.521126], [0.000229, 1.63003, 9.24885], [0.000128, -0.000461, 10.524777], [0.001515, 1.630274, 11.798377], [0.003705, 1.628996, 13.524256], [1.410639, 0.808665, 14.042796], [-1e-06, 3.259845, 7.000201], [-1.411475, 4.074774, 7.521589], [-1.410956, 4.075065, 9.249726], [7.057737, 2.445192, 10.525308], [-1.410662, 4.074429, 11.80476], [-1.406931, 4.07328, 13.534204], [0.006497, 3.256833, 14.047459], [-1.411494, 5.704613, 7.000284], [-2.823028, 6.519531, 7.521434], [-2.822776, 6.518909, 9.249436], [-2.822821, 4.888917, 10.526286], [-2.823402, 6.517364, 11.802439], [-2.826152, 6.51371, 13.530807], [-1.413192, 5.702628, 14.056012], [4.234591, 0.814844, 7.000285], [2.823047, 1.629822, 7.52135], [2.822982, 1.629531, 9.2492], [2.822832, -0.000252, 10.526616], [2.823129, 1.630448, 11.803365], [2.821901, 1.628693, 13.531814], [4.235134, 0.81882, 14.053599], [2.823019, 3.259781, 7.000324], [1.411487, 4.074803, 7.521464], [1.411354, 4.075272, 9.249456], [1.412148, 2.445407, 10.525234], [1.413405, 4.075537, 11.804221], [1.415329, 4.077152, 13.533319], [2.823572, 3.257837, 14.056343], [1.411439, 5.704679, 7.000234], [-4.8e-05, 6.519557, 7.52169], [-0.00048, 6.519407, 9.249907], [0.000262, 4.890039, 10.527394], [-0.001104, 6.520442, 11.805813], [-0.003152, 6.522398, 13.536183], [1.409682, 5.708708, 14.051934], [7.057669, 0.814975, 7.0], [5.646139, 1.629877, 7.521265], [5.645976, 1.629968, 9.249071], [5.645296, 0.000208, 10.52584], [5.644636, 1.631381, 11.801272], [5.645317, 1.633716, 13.528825], [7.058671, 0.818672, 14.034495], [5.646214, 3.259834, 7.000306], [4.234621, 4.074753, 7.521336], [4.234782, 4.074706, 9.249156], [4.234207, 2.444916, 10.525223], [4.234343, 4.073445, 11.803761], [4.233997, 4.072716, 13.532326], [5.648823, 3.262011, 14.052825], [4.2346, 5.704668, 7.000228], [2.82301, 6.519626, 7.521212], [2.822618, 6.519618, 9.248999], [2.823239, 4.889558, 10.525456], [2.822084, 6.519305, 11.799928], [2.819664, 6.522042, 13.526667], [4.227557, 5.703627, 14.046126], [5.148759, 0.867954, 18.678198], [6.357676, 2.265938, 17.781159], [4.542708, 2.612007, 16.883742], [2.73049, 2.965129, 18.676724], [3.940351, 4.360513, 17.777225], [2.124973, 4.709436, 16.885345], [-2.108733, 7.157081, 18.678771], [3.335168, 1.218056, 17.780746], [1.519696, 1.572203, 16.890462], [0.309598, 5.059059, 18.678627], [1.519838, 6.455004, 17.783707], [-0.29439, 6.803916, 16.885889], [-0.296513, 1.917493, 18.677666], [0.914143, 3.314242, 17.781456], [-0.904207, 3.665462, 16.887301], [3.337853, 6.105761, 18.676701], [0.31148, 0.170733, 17.782937], [6.963423, 0.515865, 16.896005], [5.752983, 4.011342, 18.677111], [-1.504413, 5.40978, 17.783769], [-3.313635, 5.759616, 16.888181]]}}, "run_times": ["r²SCAN+rVV10 relaxation of a free sheet in VASP, on 11×11 k-points (7 atoms): 219 s on 16 vCPUs (AMD EPYC).", "r²SCAN and HSE06 bands of a free sheet in VASP, on 18×18 k-points, 2 runs (3 to 7 atoms): 476 to 1,170 s each on 16 vCPUs (Intel Xeon).", "r²SCAN bands of a free sheet with spin–orbit coupling in VASP, on 36×36 k-points, 2 runs (3 to 7 atoms): 589 to 925 s each on 16 vCPUs (AMD EPYC).", "r²SCAN+rVV10 relaxation of a free sheet in VASP, on 10×10 k-points (3 atoms): 198 s on 16 vCPUs (Intel Xeon).", "r²SCAN+rVV10 search for the stack's spacing in VASP, on 3×3 k-points (84 atoms): 690 s on 16 vCPUs (Intel Xeon).", "r²SCAN+rVV10 relaxation of the stack in VASP, on 3×3 k-points (84 atoms): 5,202 s on 16 vCPUs (Intel Xeon).", "r²SCAN+rVV10 energy and dipole of the stack in VASP, on 3×3 k-points (84 atoms): 1,238 s on 16 vCPUs (AMD EPYC).", "r²SCAN+rVV10 energy and dipole of the stack's lower sheet in VASP, on 3×3 k-points (63 atoms): 1,023 s on 16 vCPUs (AMD EPYC).", "r²SCAN+rVV10 energy and dipole of the stack's upper sheet in VASP, on 3×3 k-points (21 atoms): 275 s on 16 vCPUs (AMD EPYC)."]}